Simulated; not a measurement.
{"formula": "Y4RhIr", "space_group": "C2/c", "property": "Bader charges", "method": {"name": "r²SCAN, with Bader's analysis of the density", "program": "our DFT code", "known_error": "In our tests on over 100 crystals, our DFT code's and VASP's mean charges of an element differed by 0.01 e in the median, and by about 0.3 e at most, in perchlorates, where our DFT code's match a calculation with all the electrons."}, "notes": ["Sites are numbered by element in the order of the structure's list, and are given only where an element's atoms differ by 0.05 e or more.", "A Bader charge is not an oxidation state: in a salt it's usually smaller, and in an alloy it also counts how the atoms share the space.", "Our own script averages the atoms' charges, and gives any maximum of the density on a bond between two like atoms of a non-metal or metalloid to those atoms.", "Electrons between the atoms, as in an electride, count as an atom's unless the density has a maximum there.", "The values leave out spin–orbit coupling."], "caution": "The crystal's structure or ground state is in some doubt; see the notes after the results.", "structure": {"cell": {"a": 8.955, "b": 13.175, "c": 6.3, "beta": 125.45}, "sites": [["Y", "8f", 0.1354, 0.181, 0.1052], ["Y", "8f", 0.1955, 0.4378, 0.2644], ["Rh", "4e", 0, 0.9986, 0.25], ["Ir", "4e", 0, 0.6355, 0.25]], "relaxed_in": "r²SCAN", "starting_structure": "a calculated one from the Alexandria database"}, "values": {"mean_charges_e": {"Y": 1.34, "Rh": -2.23, "Ir": -3.11}, "charges_of_unlike_sites_e": {"Y1": 1.37, "Y2": 1.3}, "mean_basin_volumes_Å3": {"Y": 19.9, "Rh": 30.7, "Ir": 41.0}}, "ground_state": {"method": "r²SCAN", "program": "our DFT code", "energy_above_hull_meV_per_atom": 45, "magnetic_order": "ferromagnetic", "kind_of_order_is_decided_in_this_method": false}, "notes_on_the_results": {"notes": ["The remaining notes are on the crystal's structure and ground state.", "The magnetic order is undecided, since the lowest states are too close to rank with confidence. DFT often gives a metal weak moments that the real one lacks, so this one's may not be real."]}, "run_times": {"this_property": ["Our DFT code, r²SCAN single point with Bader charges (12 atoms, 320 k-points, spin-polarised): 1.7 min on 16 vCPUs (Intel Xeon)."]}}